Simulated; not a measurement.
{"material": "amorphous Al₀.₈Si₀.₂O₀.₃₆N₀.₈₃ on 4H-SiC", "family": "amorphous insulators on GaN and silicon carbide", "design": {"channel": "4H-SiC", "host": "Al", "guest": "Si", "share": 0.2, "nitrogen": 0.7}, "what": "one cell of amorphous Al₀.₈Si₀.₂O₀.₃₆N₀.₈₃", "formula": "Al48N50O21Si12", "method": "Quenched from the melt with the learned potential PET-MAD, which also gave the vibrations, and relaxed with its cell in r²SCAN (our DFT code). The gap with vibrations is from one snapshot, so its difference from the gap at rest is noisy. A gap is at Γ. It passes over one filled level for every 20 anions, and up to as many empty ones that are spread over fewer than ten atoms. Our DFT code is version 0.2.0, and VASP is version 6.6.1, in our patched build r10. PET-MAD gives forces in two ways, as the gradient of its energy and by a quicker direct prediction, which needn't agree with it. This cell was quenched with the gradient, and the glasses in the method's own check against measurements with the direct forces. The optical permittivity is from r²SCAN in VASP.", "check_against_measurements": {"summary": "Barriers for holes were compared with 18 photoemission values from three groups, mostly of simple oxides on GaN. A change of insulator within one group's values was 0.63 eV off, against 1.03 eV for predicting no change, but among the metal oxides alone it was hardly better than predicting no change. Barriers for electrons failed the same check (1.6 eV off, no better than no change), and oxynitrides, the interface's own dipole and the other properties are unchecked.", "properties": {"barrier for holes": {"bar": "missed, with an error in a change of 0.63 eV, where 0.5 was allowed and predicting no change gives 1.03", "least_change_taken_as_resolved": "0.65 eV"}}, "failed": {"barrier for electrons": "an error in a change of 1.63 eV, against a bar of 0.50 and 1.60 for predicting no change"}}, "known_limit": "Against 12 measured cases on GaN and SiC, ten of this method's conduction edges were within about 0.8 eV, as often high as low. MgO's was about 3 eV too low, and that of an oxide of Al and Ti 1.5 eV too high. So a change in the barrier for electrons between insulators was no better than predicting none.", "caveats": ["By our own rule, a cell is partly crystallised if its cations' strongest Bragg peak is over half a perfect crystal's. Glassy ones have 0.15 to 0.4 of it, and some lie between.", "The hybrid's gaps of these glasses can miss those of real films by about 2 eV either way. Silica's is 9.9 eV against a measured 8.9 (Afanas'ev and Stesmans, 2000), and MgO's barriers on GaN are 2.3 eV for holes and 0.1 for electrons, against a measured 1.2 and 2.8 (Supardan and colleagues, 2019)."], "quench_ps": 13.8, "partly_crystallised": false, "density_g_cm3": 2.973, "optical_permittivity_zz": 3.701, "gap_ev": {"r2scan": 3.384, "hse06": 4.207, "dielectric_dependent_pbe0": 5.113, "dielectric_dependent_pbe0_with_vibrations": 4.931}, "cations": {"Al": {"anions_around": 4.208, "median_bond_angstrom": 1.883}, "Si": {"anions_around": 4.0, "median_bond_angstrom": 1.723}}, "largest_force_left_ev_angstrom": 0.058, "structure_from_learned_potential": {"lattice_angstrom": [[11.439, 0.0, 0.0], [0.0, 11.439, 0.0], [0.0, 0.0, 11.439]], "sites_fractional": [["N", 0.1485, 0.2271, 0.3372], ["Si", 0.7813, 0.4958, 0.6802], ["O", 0.6228, 0.5587, 0.0707], ["O", 0.2782, 0.8038, 0.0521], ["Al", 0.91, 0.3687, 0.2906], ["N", 0.6179, 0.2234, 0.8467], ["Al", 0.1967, 0.5899, 0.8938], ["N", 0.7092, 0.5738, 0.2916], ["Al", 0.9548, 0.7724, 0.4797], ["N", 0.7264, 0.5137, 0.546], ["N", 0.1898, 0.846, 0.7535], ["Si", 0.4944, 0.3171, 0.2476], ["N", 0.3091, 0.1544, 0.7413], ["N", 0.5854, 0.3051, 0.1211], ["Al", 0.2867, 0.144, 0.3669], ["Si", 0.7403, 0.1581, 0.8904], ["N", 0.6006, 0.8845, 0.0841], ["O", 0.7785, 0.459, 0.9815], ["N", 0.9627, 0.4378, 0.419], ["Al", 0.5363, 0.9708, 0.9494], ["N", 0.4901, 0.4081, 0.9134], ["Al", 0.2948, 0.5013, 0.2513], ["N", 0.7899, 0.7134, 0.1227], ["Al", 0.3541, 0.7823, 0.1949], ["N", 0.4483, 0.9446, 0.2692], ["O", 0.6793, 0.43, 0.7579], ["Al", 0.5704, 0.5134, 0.5616], ["Al", 0.223, 0.2603, 0.1748], ["Al", 0.4678, 0.7431, 0.5257], ["N", 0.7993, 0.6022, 0.7884], ["O", 0.5462, 0.0316, 0.7], ["Al", 0.1604, 0.0775, 0.0501], ["Si", 0.8498, 0.8509, 0.6475], ["Al", 0.0753, 0.0036, 0.5051], ["Al", 0.8454, 0.1516, 0.4522], ["Al", 0.9787, 0.3695, 0.5627], ["N", 0.5077, 0.7202, 0.2054], ["O", 0.4998, 0.735, 0.6856], ["Al", 0.5535, 0.34, 0.7544], ["Al", 0.013, 0.1472, 0.2855], ["N", 0.5976, 0.2839, 0.3478], ["Al", 0.842, 0.9618, 0.8459], ["Al", 0.3192, 0.1369, 0.9106], ["Al", 0.432, 0.1257, 0.6438], ["O", 0.9473, 0.9263, 0.7278], ["Al", 0.1749, 0.2292, 0.6679], ["N", 0.9294, 0.4671, 0.6768], ["N", 0.6936, 0.8458, 0.3091], ["N", 0.6069, 0.6865, 0.8972], ["Al", 0.7504, 0.7438, 0.8388], ["N", 0.7275, 0.8627, 0.7326], ["N", 0.8483, 0.8919, 0.5104], ["O", 0.2809, 0.458, 0.4029], ["O", 0.2175, 0.8334, 0.2658], ["Al", 0.8822, 0.3551, 0.0197], ["N", 0.809, 0.1177, 0.7603], ["Al", 0.7751, 0.5425, 0.1297], ["Al", 0.6749, 0.1204, 0.6662], ["Al", 0.3466, 0.5212, 0.5286], ["Al", 0.6148, 0.7175, 0.0644], ["Al", 0.9598, 0.1515, 0.7111], ["Al", 0.8247, 0.5492, 0.4179], ["Al", 0.3813, 0.4848, 0.8125], ["N", 0.8895, 0.6873, 0.3674], ["N", 0.7006, 0.0929, 0.4994], ["Si", 0.7748, 0.72, 0.2799], ["Al", 0.5434, 0.5859, 0.2982], ["O", 0.9711, 0.0646, 0.4102], ["O", 0.0233, 0.7905, 0.114], ["O", 0.0263, 0.3895, 0.9762], ["N", 0.2235, 0.4407, 0.8222], ["Si", 0.9209, 0.0844, 0.0448], ["Al", 0.4408, 0.9522, 0.4387], ["N", 0.2398, 0.6099, 0.6033], ["N", 0.4552, 0.4532, 0.6605], ["N", 0.2193, 0.0079, 0.9172], ["Si", 0.4713, 0.7246, 0.8347], ["Al", 0.2879, 0.861, 0.903], ["Al", 0.1405, 0.323, 0.8999], ["Si", 0.9435, 0.604, 0.7379], ["N", 0.4179, 0.1098, 0.4806], ["N", 0.224, 0.2326, 0.0042], ["N", 0.8514, 0.2231, 0.301], ["Si", 0.2168, 0.8657, 0.4013], ["Al", 0.5755, 0.8805, 0.679], ["O", 0.6628, 0.0822, 0.1826], ["O", 0.2533, 0.0628, 0.1718], ["Al", 0.6975, 0.2241, 0.2281], ["N", 0.3336, 0.8291, 0.4891], ["Al", 0.0649, 0.4737, 0.1038], ["N", 0.4826, 0.5964, 0.4573], ["N", 0.0972, 0.0836, 0.6405], ["Al", 0.5345, 0.244, 0.9797], ["Si", 0.8948, 0.8137, 0.0618], ["N", 0.1025, 0.8373, 0.4936], ["O", 0.964, 0.0412, 0.9162], ["Al", 0.4065, 0.0759, 0.165], ["N", 0.6974, 0.019, 0.9385], ["Al", 0.2144, 0.7666, 0.6075], ["O", 0.2727, 0.6449, 0.2103], ["N", 0.031, 0.1226, 0.1315], ["Al", 0.5194, 0.4484, 0.0707], ["N", 0.8535, 0.9575, 0.1052], ["N", 0.4478, 0.8694, 0.8633], ["Al", 0.1431, 0.3799, 0.3983], ["Si", 0.7105, 0.9879, 0.088], ["O", 0.1325, 0.598, 0.0363], ["N", 0.355, 0.6381, 0.8655], ["N", 0.8847, 0.8077, 0.9106], ["N", 0.4517, 0.4643, 0.2218], ["N", 0.1424, 0.3617, 0.5768], ["O", 0.9093, 0.2305, 0.5751], ["O", 0.0649, 0.2477, 0.7847], ["N", 0.3779, 0.2227, 0.2451], ["Al", 0.1576, 0.4977, 0.6812], ["Al", 0.6745, 0.5257, 0.8913], ["N", 0.1713, 0.4137, 0.2035], ["Al", 0.5685, 0.1864, 0.4648], ["Al", 0.1589, 0.7264, 0.1267], ["O", 0.209, 0.0115, 0.4124], ["Al", 0.1858, 0.0106, 0.7576], ["N", 0.9362, 0.7245, 0.6445], ["N", 0.0713, 0.6317, 0.8021], ["N", 0.8274, 0.2041, 0.0085], ["Al", 0.0314, 0.7971, 0.7855], ["O", 0.5601, 0.2355, 0.624], ["N", 0.5631, 0.8747, 0.5149], ["Si", 0.5666, 0.8589, 0.2316], ["N", 0.4521, 0.1022, 0.0038], ["Al", 0.7057, 0.9256, 0.4517], ["N", 0.9091, 0.4482, 0.1572]]}, "structure_after_r2scan": {"lattice_angstrom": [[11.318, 0.083, -0.06], [0.083, 11.76, -0.001], [-0.06, -0.001, 11.198]], "sites_fractional": [["N", 0.1487, 0.2291, 0.3303], ["Si", 0.788, 0.4988, 0.6832], ["O", 0.6228, 0.557, 0.0628], ["O", 0.2759, 0.7977, 0.0492], ["Al", 0.9089, 0.3655, 0.2934], ["N", 0.6221, 0.225, 0.8405], ["Al", 0.1978, 0.5918, 0.8965], ["N", 0.7104, 0.5758, 0.2903], ["Al", 0.955, 0.7707, 0.4779], ["N", 0.7318, 0.5161, 0.5462], ["N", 0.1892, 0.8488, 0.7568], ["Si", 0.4964, 0.3195, 0.2459], ["N", 0.3035, 0.1527, 0.7408], ["N", 0.5885, 0.3056, 0.1172], ["Al", 0.2792, 0.1308, 0.3499], ["Si", 0.7423, 0.1568, 0.891], ["N", 0.6021, 0.8841, 0.0801], ["O", 0.7819, 0.4558, 0.9796], ["N", 0.9618, 0.4383, 0.4195], ["Al", 0.5365, 0.9715, 0.9436], ["N", 0.4824, 0.3976, 0.9098], ["Al", 0.2984, 0.5055, 0.2549], ["N", 0.7884, 0.7112, 0.1195], ["Al", 0.3543, 0.7828, 0.1955], ["N", 0.4508, 0.9413, 0.2674], ["O", 0.6823, 0.4352, 0.7588], ["Al", 0.5743, 0.5175, 0.5614], ["Al", 0.2287, 0.2735, 0.1749], ["Al", 0.4719, 0.7461, 0.5219], ["N", 0.8028, 0.6051, 0.79], ["O", 0.5405, 0.0328, 0.703], ["Al", 0.1685, 0.0787, 0.0616], ["Si", 0.849, 0.8507, 0.645], ["Al", 0.0632, 0.9962, 0.5092], ["Al", 0.8394, 0.1569, 0.4539], ["Al", 0.9779, 0.3696, 0.564], ["N", 0.5096, 0.7207, 0.2001], ["O", 0.5004, 0.7335, 0.6827], ["Al", 0.5553, 0.3442, 0.7526], ["Al", 0.0125, 0.1486, 0.2883], ["N", 0.5998, 0.2831, 0.3489], ["Al", 0.8395, 0.9621, 0.8436], ["Al", 0.3174, 0.1365, 0.9102], ["Al", 0.4264, 0.1257, 0.6411], ["O", 0.9469, 0.9225, 0.7267], ["Al", 0.171, 0.2235, 0.6639], ["N", 0.9407, 0.4745, 0.68], ["N", 0.6945, 0.8406, 0.3102], ["N", 0.6098, 0.6877, 0.894], ["Al", 0.7517, 0.7461, 0.836], ["N", 0.7252, 0.8639, 0.7308], ["N", 0.8519, 0.8927, 0.5057], ["O", 0.2876, 0.4562, 0.407], ["O", 0.2145, 0.8337, 0.2631], ["Al", 0.8831, 0.351, 0.0223], ["N", 0.8084, 0.1133, 0.7586], ["Al", 0.7763, 0.5409, 0.1302], ["Al", 0.6673, 0.1227, 0.6702], ["Al", 0.3494, 0.5273, 0.5311], ["Al", 0.6163, 0.7165, 0.0619], ["Al", 0.9563, 0.1554, 0.7122], ["Al", 0.8303, 0.5495, 0.4172], ["Al", 0.3803, 0.4843, 0.8103], ["N", 0.8941, 0.6836, 0.3654], ["N", 0.697, 0.0918, 0.4992], ["Si", 0.7751, 0.7173, 0.2798], ["Al", 0.5437, 0.5875, 0.2946], ["O", 0.9661, 0.0708, 0.4143], ["O", 0.0208, 0.7856, 0.118], ["O", 0.0279, 0.3875, 0.9805], ["N", 0.2199, 0.4445, 0.8237], ["Si", 0.9222, 0.0778, 0.0472], ["Al", 0.4388, 0.9511, 0.4384], ["N", 0.2317, 0.6077, 0.6026], ["N", 0.4577, 0.4577, 0.6576], ["N", 0.2226, 0.0092, 0.9237], ["Si", 0.4711, 0.7223, 0.8325], ["Al", 0.2873, 0.864, 0.9036], ["Al", 0.1417, 0.3243, 0.9001], ["Si", 0.9483, 0.611, 0.7395], ["N", 0.4125, 0.1054, 0.474], ["N", 0.2236, 0.2309, 0.0084], ["N", 0.8508, 0.2251, 0.2995], ["Si", 0.2134, 0.8668, 0.4016], ["Al", 0.5677, 0.8833, 0.6842], ["O", 0.6586, 0.0822, 0.1833], ["O", 0.2646, 0.0609, 0.1866], ["Al", 0.6978, 0.2224, 0.2244], ["N", 0.3332, 0.8284, 0.4887], ["Al", 0.0637, 0.4755, 0.107], ["N", 0.4846, 0.6019, 0.4556], ["N", 0.0896, 0.0828, 0.6427], ["Al", 0.5328, 0.2445, 0.9741], ["Si", 0.8923, 0.8136, 0.0638], ["N", 0.1007, 0.8358, 0.4949], ["O", 0.9629, 0.036, 0.916], ["Al", 0.4188, 0.0796, 0.1649], ["N", 0.697, 0.022, 0.9378], ["Al", 0.2121, 0.7631, 0.6101], ["O", 0.2768, 0.6477, 0.2198], ["N", 0.033, 0.1103, 0.1363], ["Al", 0.5224, 0.4457, 0.0648], ["N", 0.8526, 0.9543, 0.1087], ["N", 0.4494, 0.8665, 0.8576], ["Al", 0.1499, 0.3775, 0.3961], ["Si", 0.709, 0.9872, 0.0895], ["O", 0.1349, 0.5955, 0.0437], ["N", 0.359, 0.6341, 0.8658], ["N", 0.8833, 0.8113, 0.9104], ["N", 0.455, 0.4649, 0.2189], ["N", 0.1429, 0.3557, 0.5743], ["O", 0.9021, 0.2386, 0.5783], ["O", 0.063, 0.2495, 0.7844], ["N", 0.3819, 0.2262, 0.2394], ["Al", 0.154, 0.4901, 0.6756], ["Al", 0.6841, 0.5346, 0.8913], ["N", 0.1741, 0.4191, 0.2096], ["Al", 0.5625, 0.1834, 0.4609], ["Al", 0.1586, 0.7239, 0.132], ["O", 0.1991, 0.008, 0.4123], ["Al", 0.1787, 0.01, 0.7622], ["N", 0.9339, 0.7256, 0.6433], ["N", 0.0699, 0.6444, 0.8133], ["N", 0.8308, 0.2012, 0.0111], ["Al", 0.0296, 0.8003, 0.7926], ["O", 0.5499, 0.2339, 0.6216], ["N", 0.5629, 0.8767, 0.5163], ["Si", 0.5678, 0.8555, 0.2291], ["N", 0.4557, 0.103, 0.9995], ["Al", 0.7054, 0.928, 0.4513], ["N", 0.9085, 0.446, 0.1605]]}, "run_times": ["r²SCAN and HSE06 on the channel's crystal in our DFT code (8 atoms): 8 s on 16 vCPUs (Intel Xeon).", "melt and quench of the insulator on the channel with PET-MAD, 10 runs (308 atoms): 1,050 to 4,921 s each on 16 vCPUs (AMD EPYC, Intel Xeon).", "r²SCAN relaxation of the stack in our DFT code, 10 runs (404 atoms): 134 to 427 s each on 16 vCPUs (AMD EPYC, Intel Xeon).", "melt, quench and vibrations of the glass with PET-MAD, on its energy's gradient, 6 runs (131 atoms): 5,900 to 5,985 s each on 4 vCPUs (AMD EPYC).", "r²SCAN relaxation of the glass in our DFT code, 6 runs (131 atoms): 82 to 400 s each on 16 vCPUs (AMD EPYC, Intel Xeon).", "levels of the glass in our DFT code, once with HSE06 and twice with dielectric-dependent PBE0, 6 runs (131 atoms): 157 to 368 s each on 16 vCPUs (AMD EPYC, Intel Xeon)."]}